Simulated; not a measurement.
{"formula": "Ca2Rh4CuSb3", "space_group": "P-4m2", "property": "electric field gradients and quadrupole couplings", "method": {"name": "r²SCAN", "program": "dft", "known_error": "In our tests on 74 crystals, 83 quadrupole couplings of various elements lay typically 10% from the measured ones, and within 25% four times in five, though small ones can be far off."}, "notes": ["The gradients are for atoms at rest. Vzz is the tensor's principal value of largest size. A coupling is the size of eQVzz/h, for the isotope's tabulated quadrupole moment Q (Stone, IAEA, INDC(NDS)-0833, 2021). A site's number counts its element's sites in the structure's order.", "Spin–orbit coupling is left out, which can move the gradients at and beside Sb. In our tests it moved some heavy elements' by next to nothing, and Bi's in Bi₂Se₃ by over half."], "caution": "Some of these results are doubtful; see the notes after them.", "values": {"sites": {"Ca": {"Vzz_1e21_V_per_m2": 1.05, "asymmetry": 0.15, "isotope": "43Ca", "quadrupole_coupling_size_MHz": 1.04, "highest_NQR_line_MHz": 0.222}, "Rh1": {"Vzz_1e21_V_per_m2": -0.21, "asymmetry": 0.0}, "Rh2": {"Vzz_1e21_V_per_m2": 0.66, "asymmetry": 0.0}, "Rh3": {"Vzz_1e21_V_per_m2": 3.32, "asymmetry": 0.18}, "Cu": {"Vzz_1e21_V_per_m2": -0.48, "asymmetry": 0.0, "Vzz_axis": "along c", "isotope": "63Cu", "quadrupole_coupling_size_MHz": 2.54, "highest_NQR_line_MHz": 1.27}, "Sb1": {"Vzz_1e21_V_per_m2": -8.42, "asymmetry": 0.0, "isotope": "121Sb", "quadrupole_coupling_size_MHz": 111, "highest_NQR_line_MHz": 33.2}, "Sb2": {"Vzz_1e21_V_per_m2": -10.8, "asymmetry": 0.18, "isotope": "121Sb", "quadrupole_coupling_size_MHz": 141, "highest_NQR_line_MHz": 42.1}}}, "structure": {"cell": {"a": 4.273, "c": 10.935}, "sites": [["Ca", "2g", 0, 0.5, 0.264], ["Rh", "1a", 0, 0, 0], ["Rh", "1b", 0.5, 0.5, 0], ["Rh", "2g", 0, 0.5, 0.6307], ["Cu", "1c", 0.5, 0.5, 0.5], ["Sb", "1d", 0, 0, 0.5], ["Sb", "2g", 0, 0.5, 0.8634]], "relaxed_in": "r²SCAN", "starting_structure": "a calculated one from the Alexandria database"}, "ground_state": {"method": "r²SCAN", "program": "dft", "energy_above_hull_meV_per_atom": 38, "magnetic_order": "none"}, "notes_on_the_results": {"notes": ["At Cu, a coarser mesh of k-points changes the gradient by 6%.", "By Löwdin's projections, Cu's d orbitals hold 9.75 electrons, and dxy + dx²−y² − (dxz + dyz)/2 − dz² is −0.03, with z along the axis of Vzz. These counts move charge from anions to cations, so they compare only between sites with like neighbours, and to about 0.03 electron. A positive imbalance makes Vzz more positive, but uneven p orbitals, which aren't counted, often outweigh it.", "At Ca, Rh1, Rh2, Rh3, Sb1 and Sb2, a coarser mesh of k-points may change the gradient by up to a quarter, or by 0.04 × 10²¹ V/m² where it is small."]}, "run_times": {"this_property": ["r²SCAN single point with electric field gradients, 2 runs (10 atoms): 20 s (968 k-points) and 30 s (1,960 k-points) on 16 vCPUs (AMD EPYC).", "r²SCAN single point (10 atoms, 432 k-points): 41 s on 4 vCPUs (AMD EPYC).", "Together these used 16 vCPU-minutes."]}}